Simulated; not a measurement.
{"formula": "Ga2S3", "space_group": "P6_122", "property": "spontaneous polarisation and its reversal", "method": {"name": "the symmetry of the structure as r²SCAN relaxed it, within 0.03 Å", "program": "dft", "known_error": "A shallow polar well can be lost in this method, as that of SbSI, a real ferroelectric, was in our tests."}, "notes": ["The remaining notes are on the crystal's structure and ground state.", "The gap in r²SCAN is typically 20 to 30% too narrow, by our tests."], "caution": "The crystal's structure or ground state is in some doubt; see the notes after the results.", "structure": {"cell": {"a": 6.423, "c": 18.436}, "sites": [["Ga", "12c", 0.0068, 0.3142, 0.0269], ["S", "6a", 0.6528, 0, 0], ["S", "12c", 0.0338, 0.3473, 0.1546]], "relaxed_in": "r²SCAN", "starting_structure": "a guess, made by putting other elements into another crystal's structure, and relaxing or resizing it with learned potentials"}, "values": {"spontaneous_polarisation_μC_per_cm2": 0}, "ground_state": {"method": "r²SCAN", "program": "dft", "energy_above_hull_meV_per_atom": 29, "magnetic_order": "none"}, "notes_on_the_results": {"notes": ["The polar starting structure relaxes into one that isn't polar, and so has nothing to reverse.", "The remaining notes are on the crystal's structure and ground state.", "The crystal's relaxation moved far from the starting structure.", "The crystal's relaxation began in space group P6_1 with 30 atoms in the primitive cell, and ended within 0.03 Å of the higher symmetry of space group P6_122.", "The crystal lies 29 meV per atom above another structure of this formula, a measured one (COD 8101056) in space group Cc."]}}